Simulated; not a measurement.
{"formula": "V4WAl", "space_group": "Cmmm", "property": "magnetic ground state among collinear orders", "method": {"name": "r²SCAN", "program": "dft", "known_error": "On metals of V to Ni other than oxides and halides in our tests, it told rightly whether a magnet has a net moment or is an antiferromagnet in 82 of 96, made strong magnets' net moments 14% too large on average, and gave moments to 13 of 22 that have no magnetic order. Its competing phases and elements may have used any of our builds. Put on one zero, their energies agreed within 0.13 meV per atom in nine of ten, but about one magnetic run in fifty ended in another state."}, "notes": ["The moments are spins alone, and a site's is that within a sphere whose radius is about 0.4 of its atom's shortest bond.", "A label such as V1 counts that element's sites, in the structure's order.", "The values with spin–orbit coupling rest on a further run, with no atom moved and the spins started along c. All the others leave it out.", "Plain r²SCAN's moments in the antiferromagnetic metals that we tested were about right where the measured ones are large, but 1 to 2 μB too high where those are about 2 μB or less. Plain r²SCAN also gives moments, small or large, to many metals that have no magnetic order."], "caution": "Some of these results are doubtful; see the notes after them.", "structure": {"cell": {"a": 4.294, "b": 9.068, "c": 4.335}, "sites": [["V", "4i", 0, 0.3291, 0], ["V", "4j", 0, 0.1754, 0.5], ["W", "2a", 0, 0, 0], ["Al", "2c", 0.5, 0, 0.5]], "relaxed_in": "r²SCAN", "starting_structure": "a calculated one from the Alexandria database"}, "values": {"magnetic_order": "antiferromagnetic", "kind_of_order_is_decided_in_this_method": false, "net_moment_μB_per_formula_unit": 0.0, "site_moments_μB": {"V1": [0.51, -0.51], "V2": [0.66, -0.66], "W": [0.08, -0.08]}, "with_spin_orbit": {"sizes_of_spin_moments_μB": {"V": {"from": 0.49, "to": 0.65}}}, "without_it_on_the_same_k_points": {"sizes_of_spin_moments_μB": {"V": {"from": 0.5, "to": 0.66}}}, "list_of_orders": [{"order": "spins opposed in none of the V2–V2 pairs at 2.55 Å, all at 3.15 Å, none at 4.29 Å and all at 4.33 Å (0.6 μB on only half of the V)", "energy_meV_per_magnetic_atom": -1.4}, {"order": "spins opposed in half of the V2–V2 pairs at 2.55 Å, all at 3.15 Å, all at 4.29 Å and all at 4.33 Å (0.5 μB on only half of the V)", "energy_meV_per_magnetic_atom": -0.2}, {"order": "the ground state's order (spins opposed in half of the V2–V2 pairs at 2.55 Å, half of the V1–V1 pairs at 2.58 Å, all of the V1–V2 pairs at 2.58 Å, all of the V1–V1 pairs at 3.10 Å, none of the V2–V2 pairs at 3.15 Å, all at 4.29 Å and none at 4.33 Å)", "energy_meV_per_magnetic_atom": -0.1}, {"order": "parallel spins (0.2 to 0.5 μB on V)", "energy_meV_per_magnetic_atom": 0}, {"order": "spins opposed in all of the V2–V2 pairs at 2.55 Å, all of the V1–V1 pairs at 2.58 Å, none of the V1–V2 pairs at 2.58 Å, all of the V1–V1 pairs at 3.10 Å, all of the V2–V2 pairs at 3.15 Å, none at 4.29 Å and none at 4.33 Å (0.3 μB on only half of the V)", "energy_meV_per_magnetic_atom": 3.5}]}, "ground_state": {"method": "r²SCAN", "program": "dft", "energy_above_hull_meV_per_atom": 93}, "notes_on_the_results": {"notes": ["By their coarse meshes of k-points, the list's energies can be several meV off.", "The magnetic order is undecided, since the lowest states are too close to rank with confidence. One of them has a net moment of 0.8 μB per formula unit, and the values are for another. Spins are opposed in half of the V2–V2 pairs at 2.54 Å and in all of the V1–V2 pairs at 2.58 Å. DFT often gives a metal weak moments that the real one lacks, so this one's may not be real.", "This is the lowest state found from 27 collinear starts. The list's distances and energies, per V, are from rougher runs with fewer k-points, on the structure relaxed from parallel spins. With the two compared states relaxed and with the full k-points, this state lies 2.8 meV per V below parallel spins. The order that is lowest in the list ends 0.9 meV per V above this one. The list leaves out further states, from +3.6 up.", "In its magnetic order, a distortion strains the crystal by up to 0.3% and shifts atoms by up to 0.02 Å, which is averaged out in the structure that is given."]}}